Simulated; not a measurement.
{"formula": "BaGaCr2O8", "space_group": "P-3", "property": "relaxed structure and formation energy", "method": {"name": "r²SCAN+U (U = 1 eV on Cr)", "program": "dft", "known_error": "On oxides and halides with a U in our tests, it missed measured formation enthalpies by 0.03 eV per atom and volumes by 1% on average. Its competing phases and elements may have used any of our builds. Put on one zero, their energies agreed within 0.13 meV per atom in nine of ten, but about one magnetic run in fifty ended in another state."}, "notes": ["A learned potential took the relaxation's first steps, and DFT finished it. No distortion of lower symmetry was looked for, except any that an order of spins or orbitals brings, so the crystal may be unstable against one.", "The hull is built from a list of measured and predicted phases of these elements, in the same method. Most of those were relaxed by a learned potential and then loosely by DFT, which in a few left the potential's cell as it was.", "The energies of the metals with a U, and of O₂, F₂ and Cl₂, each have a shift that is fitted to measured formation enthalpies.", "The states at the Fermi level are averaged over about 0.1 eV.", "A label such as O1 counts that element's sites, in the structure's order.", "The formation energy is relative to bcc Ba, α-Ga, Cr's fitted energy and O₂'s fitted energy.", "Our list of phases has no other structure of this formula, so none was compared.", "r²SCAN+U can choose the wrong magnetic order, or give one to a crystal that really has none."], "caution": "Some of these results are doubtful; see the notes after them.", "values": {"formation_energy_eV_per_atom": -2.136, "energy_above_hull_meV_per_atom": 93, "band_gap_eV": 0.0, "states_at_fermi_level_per_eV_per_atom": 0.38, "unenhanced_sommerfeld_coefficient_mJ_per_K2_per_mol_of_atoms": 0.9, "density_g_per_cm3": 4.3, "volume_Å3_per_atom": 14.12, "magnetic_order": "ferromagnetic", "kind_of_order_is_decided_in_this_method": true, "net_moment_μB_per_formula_unit": 1.0, "dimensions_of_bonding": 3, "is_polar": false, "nearest_neighbours_Å": {"Cr–O": 1.64, "Ga–O": 1.95, "Ba–O": 2.91}, "neighbours": {"Ba": "12 O (6 at 2.91 and 6 at 3.00 Å) [distorted BaO₁₂ cuboctahedron]", "Ga": "6 O at 1.95 Å [GaO₆ octahedron, angles 86 to 94°]", "Cr": "4 O (1 at 1.64 and 3 at 1.67 Å) [CrO₄ tetrahedron]", "O1": "1 Cr at 1.64 Å and 3 Ba at 3.00 Å", "O2": "1 Cr at 1.67 Å, 1 Ga at 1.95 Å (Cr–O–Ga 141°) and 1 Ba at 2.91 Å"}, "shortest_distances_of_other_pairs_Å": {"Ga–Cr": 3.42, "Ba–Cr": 3.58, "Ba–Ga": 3.67}, "lowest_mixture_of_other_formulas": [{"formula": "BaCrO4", "space_group": "Pnma", "share_of_atoms": 0.5, "formation_energy_eV_per_atom": -2.51, "structure_is_from": "the Materials Project"}, {"formula": "Cr5O12", "space_group": "Pbcn", "share_of_atoms": 0.283, "formation_energy_eV_per_atom": -1.84, "structure_is_from": "the Materials Project"}, {"formula": "Ga2O3", "space_group": "C2/m", "share_of_atoms": 0.208, "formation_energy_eV_per_atom": -2.176, "structure_is_from": "the Materials Project"}, {"formula": "O2", "share_of_atoms": 0.008}], "energy_above_that_mixture_meV_per_atom": 93}, "structure": {"cell": {"a": 5.167, "c": 7.332}, "sites": [["Ba", "1a", 0, 0, 0], ["Ga", "1b", 0, 0, 0.5], ["Cr", "2d", "1/3", "2/3", 0.2707], ["O", "2d", "1/3", "2/3", 0.0472], ["O", "6g", 0.067, 0.3263, 0.3364]], "relaxed_in": "r²SCAN+U (U = 1 eV on Cr)", "before_relaxation": {"source": "a calculated one from the Alexandria database", "space_group": "P-3", "cell": {"a": 5.299, "c": 7.425}, "sites": [["Ba", "1a", 0, 0, 0], ["Ga", "1b", 0, 0, 0.5], ["Cr", "2d", "1/3", "2/3", 0.2693], ["O", "2d", "1/3", "2/3", 0.0447], ["O", "6g", 0.078, 0.3249, 0.3347]]}}, "notes_on_the_results": {"notes": ["Through its 12 O, Ba shares faces with 2 Ga, and edges with 6 Ba and 6 Cr. Through its 6 O, Ga shares faces with 2 Ba, and corners with 6 Cr. Through its 4 O, Cr shares edges with 3 Ba, and corners with 3 Ga.", "In its magnetic order, a distortion strains the crystal by up to 0.6% and shifts atoms by up to 0.07 Å, which is averaged out in the structure that is given.", "Occupations of the d shells' natural orbitals, out of 1 for each spin, with U = 1 eV on Cr: Cr, majority 0.71, 0.44 × 2, 0.43, 0.41 and minority 0.40 × 3, 0.37, 0.32.", "The electrons with a U may settle in several states, and this is the lowest that a search found in this cell.", "Its Fermi level lies about 0.3 eV above a gap of about 2.3 eV, with 1 electron between them for every 12 atoms.", "The crystal comes out as a metal with its U, which suits insulators: a U favours moments, and an order of charges or orbitals that would open a gap can be missed."]}, "run_times": {"relaxation_and_ground_state": ["The learned potential PET-OMat, first guess at the structure, which DFT may not use (12 atoms): 7 s on 4 vCPUs (AMD EPYC).", "r²SCAN+U single point, 2 runs (12 atoms, 48 k-points, spin-polarised): 17 to 20 s each on 4 vCPUs (AMD EPYC).", "r²SCAN+U search for the lowest filling of the orbitals, 3 runs (12 atoms, 18 k-points, spin-polarised, light settings): 11 s to 2.5 min each on 4 vCPUs (AMD EPYC), summing to 4.2 min.", "r²SCAN+U single point, 7 runs (12 atoms): from 11 s (120 k-points, light settings) to 1.9 min (48 k-points, spin-polarised) on 4 vCPUs (AMD EPYC), summing to 3.7 min.", "r²SCAN+U single point, 30 runs (spin-polarised): from 8 s (12 atoms, 108 k-points, light settings) to 85 s (24 atoms, 300 k-points) on 16 vCPUs, summing to 9.4 min.", "r²SCAN+U relaxation, 5 runs (12 atoms, spin-polarised): from 39 s (192 k-points, 7 steps) to 2.2 min (245 k-points, 11 steps) on 16 vCPUs (AMD EPYC), summing to 5.4 min.", "r²SCAN+U single point with band energies, 2 runs (12 atoms, 600 k-points, spin-polarised): 40 s (bands at 52 k-points) and 66 s (bands at 725 k-points) on 16 vCPUs (AMD EPYC).", "Together these used 5.0 vCPU-hours."]}}